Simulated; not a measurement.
{"material": "amorphous Ge₁₃S₆₄Se₂₃", "family": "infrared chalcogenide glasses", "design": {"base": "S", "second": "Ge", "second_percent": 13, "third": "Se", "third_percent": 23, "fourth": null, "fourth_percent": 0}, "nominal_atomic_percent": {"Ge": 13.0, "S": 64.0, "Se": 23.0}, "method": "One cell of this glass, which learned potentials quenched from the melt and DFT then relaxed. One cell's values scatter about the glass's. The melts were cooled under a load, which was chosen to bring six trial glasses near their measured densities. So fast a quench leaves more disorder than a real glass has, and the composition may really crystallise or unmix. VASP then calculated the cells in r²SCAN+rVV10 at one k-point, without spin. A cell counts as relaxed if no force is over 0.15 eV/Å. A learned potential proposes how the ions follow a strain or a field, and directions in which it slides are pinned. That can leave one cell's modulus a fifth too high. The moduli are Voigt's averages, an upper bound. Neighbours are counted within 0.4 Å of the sum of their covalent radii but not across four-membered rings, and their means are over the atoms. The mean bond length averages each kind of bond's median. The formation energy is from the elements' crystals and molecules, whose runs had their own cutoff and k-meshes, with no correction. The electrons' responses are plain r²SCAN's. The spectrum is of independent electrons on a finer mesh, with the empty bands raised by HSE06's shift. Tauc's line is fitted where α is 100,000 to 400,000 per cm. The index is at 1550 nm, from that spectrum alone. The index leaves out the defects' absorption, below the Tauc gap or under 0.25 eV in r²SCAN. A nearly gapless cell's index can be a fifth from the others'.", "check_against_measurements": {"summary": "Against measurements on chalcogenide films and glasses, this method's mean error, and its root-mean-square error in a change, were: density 3% low and 4% (32 cases, and 1 with no value); Young's modulus 14% low and 20% (32 cases); index 7% high and 11% (18 cases); dielectric constant κ 4% high and 24% (8 cases, and 2 with no value); Tauc gap 22% low and 29% (27 cases). Over amorphous materials of all sorts, they were 1% high and 2% for 50 bond lengths, and 1% high and 13% for 53 coordination numbers. Between like materials the Tauc gap did no better than predicting no change. There were too few cases to judge dielectric constant κ. No formation energy or thermal conductivity was compared.", "properties": {"density": {"bar": "met", "least_change_taken_as_resolved": "10%"}, "Young's modulus": {"bar": "missed, with an error in a change of 20%, against a bar of 13% and 44% for predicting no change", "least_change_taken_as_resolved": "22%"}, "refractive index": {"bar": "missed, with an error in a change of 11%, against a bar of 3.5% and 22% for predicting no change", "least_change_taken_as_resolved": "13%"}, "mean bond length": {"bar": "missed, with an error in a change of 2.7% among films, against a bar of 2% and 22% for predicting no change", "least_change_taken_as_resolved": "4%"}, "mean coordination number": {"bar": "missed, with an error in a change of 13% (15% among films), against a bar of 10% and 69% for predicting no change", "least_change_taken_as_resolved": "17%"}}, "failed": {"Tauc gap, between like materials": "an error in a change of 29%, against a bar of 9% and 24% for predicting no change"}}, "atoms_in_the_cell": {"Ge": 13, "S": 64, "Se": 23}, "density_g_per_cm3": 2.787, "youngs_modulus_gpa": 9.558, "mean_coordination": 2.26, "mean_bond_length_angstrom": 2.206, "formation_energy_ev_per_atom": -0.041, "static_dielectric_constant": 5.672, "refractive_index": 2.159, "tauc_gap_ev": 2.011, "bulk_modulus_gpa": 8.51, "shear_modulus_gpa": 3.64, "electronic_dielectric_constant": 4.706, "hse06_gap_between_levels_at_gamma_ev": 2.432, "failures": [], "structure_from_the_learned_potential": {"cubic_cell_side_angstrom": 14.158, "positions_angstrom": {"Ge": [[14.035, 7.428, 14.142], [9.232, 0.237, 2.498], [14.093, 0.37, 9.286], [12.357, 13.837, 1.183], [5.907, 0.079, 2.935], [14.099, 2.262, 11.897], [5.407, 7.866, 1.559], [8.487, 5.46, 8.36], [3.689, 12.456, 12.251], [12.857, 10.373, 0.545], [10.643, 7.583, 14.115], [2.583, 6.131, 1.395], [7.048, 4.3, 10.673]], "S": [[1.7, 6.929, 5.86], [7.73, 13.362, 9.396], [9.13, 6.436, 1.202], [2.461, 2.375, 4.867], [2.584, 3.145, 3.027], [5.193, 2.781, 8.458], [13.064, 12.384, 13.834], [1.859, 1.338, 8.548], [13.937, 12.61, 8.149], [2.833, 8.535, 8.474], [10.581, 10.892, 6.108], [13.708, 11.158, 9.656], [2.339, 6.962, 9.752], [1.656, 3.485, 11.089], [4.381, 4.982, 0.675], [10.873, 9.525, 1.098], [1.395, 8.608, 7.052], [3.607, 0.467, 12.815], [4.27, 12.95, 3.836], [5.835, 11.784, 11.96], [13.802, 2.892, 14.02], [12.083, 2.595, 10.962], [13.992, 7.874, 2.211], [10.824, 14.039, 4.065], [4.822, 6.169, 6.815], [7.473, 0.398, 7.766], [5.048, 8.554, 13.6], [12.14, 12.755, 3.154], [6.873, 8.431, 4.663], [10.333, 3.586, 13.729], [5.147, 1.537, 1.389], [8.854, 3.598, 9.551], [2.607, 11.167, 13.74], [7.457, 10.639, 7.064], [0.215, 0.081, 11.494], [3.906, 11.458, 1.12], [5.474, 10.466, 10.414], [1.458, 3.267, 9.054], [10.111, 6.987, 8.666], [12.304, 6.119, 13.788], [7.343, 4.858, 12.817], [7.572, 12.934, 2.222], [13.392, 1.653, 6.092], [5.455, 0.897, 7.782], [6.631, 6.114, 9.435], [13.756, 9.293, 12.982], [8.092, 9.333, 12.615], [6.502, 7.958, 12.349], [2.672, 12.148, 10.265], [5.458, 0.822, 13.669], [10.898, 9.789, 4.406], [12.407, 1.891, 9.049], [8.741, 11.826, 5.971], [12.295, 9.875, 9.067], [5.997, 9.87, 5.824], [10.657, 13.726, 11.173], [2.914, 12.913, 2.332], [5.849, 5.687, 1.915], [13.436, 6.062, 8.993], [3.264, 8.123, 2.146], [10.271, 0.157, 0.54], [10.304, 5.543, 2.56], [1.669, 6.329, 13.523], [6.734, 1.413, 4.495]], "Se": [[10.262, 10.804, 9.362], [0.802, 0.847, 4.816], [10.422, 11.569, 11.553], [8.213, 5.235, 6.01], [12.495, 6.704, 5.121], [3.764, 7.169, 5.139], [8.241, 2.957, 13.452], [11.907, 4.852, 6.375], [6.974, 9.298, 2.611], [9.764, 8.062, 11.966], [8.364, 2.334, 3.187], [11.776, 2.853, 5.086], [5.954, 4.571, 5.819], [10.78, 3.432, 1.703], [5.26, 2.766, 10.696], [10.309, 7.719, 4.775], [4.467, 11.829, 9.016], [11.512, 5.693, 9.877], [0.344, 7.463, 10.447], [1.197, 4.945, 2.922], [8.577, 0.339, 11.113], [0.006, 1.283, 1.302], [0.275, 10.032, 2.304]]}}, "structure_relaxed_by_dft": {"cubic_cell_side_angstrom": 14.207, "positions_angstrom": {"Ge": [[14.113, 7.379, 0.011], [9.22, 0.324, 2.502], [0.105, 0.351, 9.48], [12.29, 13.783, 1.103], [5.899, 0.497, 3.102], [0.048, 2.29, 12.035], [5.338, 7.996, 1.3], [8.397, 5.343, 8.259], [3.817, 12.343, 12.866], [12.931, 10.326, 0.509], [10.689, 7.556, 13.933], [2.626, 6.132, 1.447], [7.065, 3.848, 10.462]], "S": [[1.568, 7.336, 5.705], [7.665, 13.234, 8.927], [9.135, 6.371, 0.908], [2.33, 2.791, 5.393], [2.876, 3.463, 3.6], [5.18, 2.497, 8.132], [13.076, 12.337, 13.814], [2.013, 1.313, 8.701], [0.134, 12.558, 8.47], [2.385, 8.961, 8.482], [10.895, 10.811, 5.961], [13.725, 11.288, 10.022], [2.133, 7.275, 9.705], [1.799, 3.478, 11.246], [4.436, 4.984, 0.762], [10.913, 9.463, 0.906], [1.04, 8.907, 6.991], [3.631, 0.381, 13.077], [4.171, 13.679, 4.192], [6.059, 11.989, 12.748], [13.973, 2.886, 14.179], [12.254, 2.589, 11.051], [13.877, 7.793, 2.238], [10.862, 14.088, 4.015], [4.679, 6.604, 6.874], [7.476, 0.232, 7.28], [5.078, 8.344, 13.297], [12.09, 12.729, 3.089], [7.062, 8.534, 4.199], [10.482, 3.499, 13.615], [5.124, 1.8, 1.431], [8.898, 3.378, 9.262], [2.724, 11.169, 0.249], [7.765, 10.446, 6.794], [0.405, 0.116, 11.689], [3.87, 11.612, 1.855], [6.084, 11.001, 10.935], [1.613, 3.25, 9.208], [10.005, 6.898, 8.565], [12.381, 6.128, 13.664], [7.302, 4.263, 12.664], [7.42, 13.2, 2.417], [13.286, 1.523, 6.048], [5.456, 0.671, 7.303], [6.527, 5.761, 9.432], [14.062, 9.288, 13.094], [8.145, 9.221, 12.65], [6.795, 7.587, 12.578], [2.903, 11.66, 10.949], [5.468, 0.929, 13.832], [11.017, 9.629, 4.27], [12.601, 1.806, 9.162], [9.1, 11.774, 5.886], [12.369, 10.005, 9.309], [6.309, 9.997, 5.466], [10.284, 13.876, 11.089], [2.912, 13.337, 2.658], [5.931, 5.889, 1.821], [13.34, 5.82, 9.052], [3.219, 8.202, 2.03], [10.184, 0.038, 0.498], [10.284, 5.582, 2.342], [1.643, 6.158, 13.64], [6.912, 1.903, 4.499]], "Se": [[10.343, 10.964, 9.296], [0.892, 1.096, 4.941], [10.188, 11.723, 11.503], [7.934, 5.416, 5.915], [12.435, 6.533, 5.222], [3.664, 7.689, 5.218], [8.494, 2.543, 13.325], [11.673, 4.688, 6.405], [6.994, 9.455, 2.177], [9.834, 8.116, 11.786], [8.551, 2.552, 3.051], [11.723, 2.761, 5.03], [5.641, 4.907, 5.855], [10.918, 3.465, 1.525], [5.287, 2.28, 10.358], [10.311, 7.631, 4.771], [4.709, 12.248, 9.759], [11.377, 5.666, 9.903], [0.122, 7.336, 10.475], [1.307, 5.053, 3.101], [8.17, 0.234, 10.734], [14.113, 1.156, 1.307], [0.122, 9.947, 2.411]]}}, "run_times": ["melt and quench on a learned NEP in LAMMPS, and an anneal on PET-MAD-S 1.6, 6 runs (100 atoms): 1,161 to 1,206 s each on 4 vCPUs (AMD EPYC).", "r²SCAN+rVV10 relaxation in VASP, 6 runs (100 atoms): 312 to 2,002 s each on 16 vCPUs (AMD EPYC, Intel Xeon).", "r²SCAN response to a field in VASP, 4 runs (100 atoms): 1,005 to 2,831 s each on 16 vCPUs (AMD EPYC, Intel Xeon).", "r²SCAN+rVV10 force constants in VASP, 4 runs (100 atoms): 421 to 853 s each on 16 vCPUs (AMD EPYC, Intel Xeon).", "r²SCAN+rVV10 elastic constants in VASP, 6 runs (100 atoms): 709 to 1,037 s each on 16 vCPUs (AMD EPYC, Intel Xeon).", "HSE06 levels in VASP, 4 runs (100 atoms): 95 to 291 s each on 16 vCPUs (AMD EPYC).", "r²SCAN optical spectrum in VASP, 4 runs (100 atoms): 483 to 929 s each on 16 vCPUs (AMD EPYC, Intel Xeon)."]}